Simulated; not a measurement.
{"formula": "Ca2Pt3CuSi4", "space_group": "P-4m2", "property": "electron–phonon coupling and superconductivity", "method": {"name": "Harmonic phonons and their coupling to the electrons by linear response in r²SCAN, without spin–orbit coupling, and then the isotropic Eliashberg equations, with an assumed μ* of 0.13, the conventional value (arXiv:cond-mat/9604124), which we take at the phonons' root mean square energy", "program": "dft", "known_error": "In our tests on 39 superconductors it gave 0.3 to 5.5 times the measured transition temperature, and typically 1.3 times, on 20 its λ was typically 1.5 times the value inferred from experiment, and a few metals that hardly superconduct, or don't, got transitions of up to 12 K."}, "notes": ["The mesh of phonons stands for a supercell 12 Å wide. The electrons' smearing of 0.4 eV, with which the phonons were calculated, can hide a weak charge-density wave. For the sums over the Fermi surface, the phonons and their coupling were interpolated onto a much denser mesh.", "Spin–orbit coupling is left out, which may matter with Pt.", "Our own script gets the gap at 0 K, which is Δ and not 2Δ, from the isotropic transition by Mitrović's fit, the coherence length from that gap, and the penetration depth from λ and the plasma energy, as means over directions for a crystal without defects."], "caution": "Some of these results are doubtful; see the notes after them.", "structure": {"cell": {"a": 4.16, "c": 9.9}, "sites": [["Ca", "2g", 0, 0.5, 0.2491], ["Pt", "1a", 0, 0, 0], ["Pt", "2g", 0, 0.5, 0.6268], ["Cu", "1b", 0.5, 0.5, 0], ["Si", "1c", 0.5, 0.5, 0.5], ["Si", "1d", 0, 0, 0.5], ["Si", "2g", 0, 0.5, 0.8708]], "relaxed_in": "r²SCAN", "starting_structure": "a calculated one from the Alexandria database"}, "values": {"electron_phonon_coupling_lambda": 0.55, "lambda_by_the_element_that_moves": {"Ca": 0.04, "Pt": 0.31, "Cu": 0.05, "Si": 0.15}, "three_lowest_branches_share_of_lambda_percent": 36, "most_strongly_coupled_share_of_the_zone_that_gives_half_of_lambda_percent": 46, "superconducting_temperature_K": 1.3, "superconducting_temperature_at_other_mu_star_K": {"0.10": 2.1, "0.16": 0.78}, "superconducting_temperature_anisotropic_K": 1.4, "superconducting_temperature_by_mcmillans_formula_K": 1.6, "superconducting_temperature_by_allen_and_dynes_formula_K": 1.7, "superconducting_gap_meV": 0.2, "gap_spread_percent": 46, "london_penetration_depth_nm": 50, "coherence_length_nm": 430, "sommerfeld_coefficient_with_phonon_enhancement_mJ_per_K2_per_mol_of_formula_units": 13, "states_of_both_spins_at_fermi_level_per_eV_per_atom": 0.37, "plasma_energy_eV": 4.9, "root_mean_square_fermi_speed_1e6_m_per_s": 0.65, "coupling_weighted_logarithmic_mean_phonon_energy_meV": 12, "coupling_weighted_root_mean_square_phonon_energy_meV": 20, "lambda_times_mean_square_phonon_energy_meV2": 220, "phonon_energy_below_which_half_of_lambda_lies_meV": 10, "highest_phonon_energy_meV": 44}, "ground_state": {"method": "r²SCAN", "program": "dft", "energy_above_hull_meV_per_atom": 0, "magnetic_order": "none"}, "notes_on_the_results": {"notes": ["The density of states is averaged over much less than 0.1 eV, and a mean over that range differs from it.", "The anisotropic transition temperature is from equations that let the gap vary over the Fermi surface, and follow the density of states away from the Fermi level. At a quarter of that temperature, the middle 90% of the states at the Fermi level have gaps of 0.17 to 0.26 meV, a spread of 46% of their mean.", "With an eighth of the points on the mesh for the Fermi surface, λ comes out within 1%, and the transition within 0.1 K. The full mesh's density of states is within 3% of the converged one. The phonons' own mesh wasn't refined. At q = (0, 0, 0.5), q = (0.5, 0, 0.5) and q = (0.5, 0.5, 0.5) in the reciprocal axes of the cell that is given, where a distortion would double the primitive cell, the phonons are merely interpolated, so an instability there could be missed."]}, "run_times": {"this_property": ["r²SCAN single point, 2 runs (10 atoms): 6 s (64 k-points) and 37 s (576 k-points) on 4 vCPUs (Intel Xeon).", "r²SCAN relaxation (10 atoms, 256 k-points, 5 steps): 11 s on 16 vCPUs (Intel Xeon).", "r²SCAN DFPT electron–phonon coupling with its ground state, Boltzmann resistivity and Eliashberg equations (10 atoms, 216 k-points, 8-point q-mesh, 4,096-point fine k- and q-mesh): 26 min on 60 vCPUs (Intel Xeon).", "Together these used 26 vCPU-hours."]}}